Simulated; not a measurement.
{"formula": "CsVO3", "space_group": "Pbcm", "property": "the gap and the moments in a hybrid functional", "method": {"name": "a hybrid functional, starting from the crystal as relaxed in r²SCAN", "program": "dft", "settings": {"hybrid": "PBE0"}, "run_in": "PBE0", "as_run": ["The DFT code calculated the crystal as relaxed in r²SCAN, with no atom moved, in PBE0, which has 25% exact exchange at every range, with the rest of exchange and correlation from PBE."], "in_general": "Bands and any moments are made self-consistent in the hybrid from the ground state's magnetic order, with atoms held and without spin–orbit coupling. The less a crystal screens, the more exact exchange it needs. In our tests against 125 nonmagnetic solids' measured gaps, HSE06 was mostly nearer where PBE0 gave under 5 eV, which averaged 0.5 too wide. PBE0 was nearer above. Beyond 6.5 eV both fell short. The DFT code gives the levels and the moments, and our own scripts find the band edges among them."}, "notes": ["The DFT code calculated the crystal as relaxed in r²SCAN, with no atom moved, in PBE0, which has 25% exact exchange at every range, with the rest of exchange and correlation from PBE."], "structure": {"cell": {"a": 5.458, "b": 12.305, "c": 5.783}, "sites": [["Cs", "4d", 0.0859, 0.0977, 0.25], ["V", "4d", 0.4494, 0.8279, 0.25], ["O", "4c", 0.4588, 0.25, 0], ["O", "4d", 0.1514, 0.8471, 0.25], ["O", "4d", 0.4102, 0.4451, 0.25]], "relaxed_in": "r²SCAN", "starting_structure": "a measured one from the Crystallography Open Database"}, "values": {"band_gap_by_PBE0_in_eV": 5.48}, "notes_on_the_results": {"notes": ["Band gap (PBE0): 5.48 eV, indirect, from a point near k = (0.5, 0, 0.36) to the zone-boundary point k = (0.5, 0, 0). The least direct gap is 5.52 eV, at the zone-boundary point k = (0.5, 0, 0). r²SCAN's own gap is 3.49 eV, and its least direct gap is 3.50 eV. Here k is in the reciprocal axes of the conventional cell."]}, "run_times": {"this_calculation": ["PBE0 single point with band energies (20 atoms, 18 k-points, bands at 7 k-points): 28 s on 16 vCPUs (AMD EPYC)."]}}